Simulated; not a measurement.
{"formula": "C17H11LaO11", "space_group": "P-1", "property": "electric field gradients and quadrupole couplings", "method": {"name": "r²SCAN+rVV10", "program": "dft", "known_error": "In our tests on 74 crystals, 83 quadrupole couplings of various elements lay typically 10% from the measured ones, and within 25% four times in five, though small ones can be far off."}, "notes": ["The gradients are for atoms at rest. Vzz is the tensor's principal value of largest size. A coupling is the size of eQVzz/h, for the isotope's tabulated quadrupole moment Q (Stone, IAEA, INDC(NDS)-0833, 2021). A site's number counts its element's sites in the structure's order.", "Our tests had no ²H. Where water or a CH₃, NH₃ or NH₄ group turns, a measured coupling is an average, and can be far smaller.", "The remaining notes are on the crystal's structure and ground state.", "The gap in r²SCAN+rVV10 is typically 20 to 30% too narrow, by our tests."], "caution": "Some of these results are doubtful; see the notes after them.", "structure": {"cell": {"a": 8.878, "b": 8.755, "c": 12.609, "alpha": 82.04, "beta": 69.42, "gamma": 59.58}, "sites": [["La", "2i", 0.083, 0.2686, 0.0903], ["H", "2i", 0.0573, 0.0325, 0.3514], ["H", "2i", 0.0623, 0.5431, 0.2693], ["H", "2i", 0.13, 0.5068, 0.6008], ["H", "2i", 0.1578, 0.2379, 0.5591], ["H", "2i", 0.217, 0.9005, 0.9847], ["H", "2i", 0.261, 0.6095, 0.5158], ["H", "2i", 0.3463, 0.8674, 0.3893], ["H", "2i", 0.3896, 0.9331, 0.9382], ["H", "2i", 0.3832, 0.8325, 0.7808], ["H", "2i", 0.4508, 0.6868, 0.0349], ["H", "2i", 0.4975, 0.491, 0.6408], ["C", "2i", 0.1116, 0.9806, 0.6985], ["C", "2i", 0.1537, 0.647, 0.0591], ["C", "2i", 0.1814, 0.5608, 0.249], ["C", "2i", 0.2464, 0.6178, 0.1432], ["C", "2i", 0.2404, 0.4951, 0.523], ["C", "2i", 0.2583, 0.0288, 0.6714], ["C", "2i", 0.2624, 0.1647, 0.5996], ["C", "2i", 0.2667, 0.5302, 0.3293], ["C", "2i", 0.3259, 0.1262, 0.2389], ["C", "2i", 0.3375, 0.3875, 0.8387], ["C", "2i", 0.3916, 0.9345, 0.724], ["C", "2i", 0.3972, 0.6442, 0.1171], ["C", "2i", 0.4019, 0.2049, 0.583], ["C", "2i", 0.4251, 0.5443, 0.3015], ["C", "2i", 0.4564, 0.898, 0.3717], ["C", "2i", 0.4636, 0.0309, 0.2993], ["C", "2i", 0.4877, 0.6039, 0.1955], ["O", "2i", 0.0301, 0.0154, 0.6214], ["O", "2i", 0.0721, 0.9101, 0.787], ["O", "2i", 0.0689, 0.5625, 0.0673], ["O", "2i", 0.1562, 0.7539, 0.9815], ["O", "2i", 0.1625, 0.1511, 0.2834], ["O", "2i", 0.1856, 0.4855, 0.4333], ["O", "2i", 0.2164, 0.498, 0.7947], ["O", "2i", 0.2588, 0.9857, 0.9862], ["O", "2i", 0.3204, 0.2782, 0.9106], ["O", "2i", 0.3764, 0.1799, 0.1411], ["O", "2i", 0.4103, 0.3451, 0.5231]], "relaxed_in": "r²SCAN+rVV10", "starting_structure": "a measured one from the Crystallography Open Database"}, "values": {"sites": {"La": {"Vzz_1e21_V_per_m2": 8.71, "asymmetry": 0.74, "Vzz_axis": "at 76° to its shortest bond (to O)", "isotope": "139La", "quadrupole_coupling_size_MHz": 43.4, "highest_NQR_line_MHz": 8.76}, "H1": {"Vzz_1e21_V_per_m2": 2.77, "asymmetry": 0.13, "isotope": "2H", "quadrupole_coupling_size_MHz": 0.191, "highest_NQR_line_MHz": 0.15}, "H2": {"Vzz_1e21_V_per_m2": 2.9, "asymmetry": 0.05, "isotope": "2H", "quadrupole_coupling_size_MHz": 0.201, "highest_NQR_line_MHz": 0.153}, "H3": {"Vzz_1e21_V_per_m2": 2.7, "asymmetry": 0.04, "isotope": "2H", "quadrupole_coupling_size_MHz": 0.187, "highest_NQR_line_MHz": 0.142}, "H4": {"Vzz_1e21_V_per_m2": 2.81, "asymmetry": 0.07, "isotope": "2H", "quadrupole_coupling_size_MHz": 0.194, "highest_NQR_line_MHz": 0.149}, "H5": {"Vzz_1e21_V_per_m2": 2.92, "asymmetry": 0.14, "isotope": "2H", "quadrupole_coupling_size_MHz": 0.202, "highest_NQR_line_MHz": 0.158}, "H6": {"Vzz_1e21_V_per_m2": 2.61, "asymmetry": 0.05, "isotope": "2H", "quadrupole_coupling_size_MHz": 0.18, "highest_NQR_line_MHz": 0.138}, "H7": {"Vzz_1e21_V_per_m2": 2.88, "asymmetry": 0.06, "isotope": "2H", "quadrupole_coupling_size_MHz": 0.199, "highest_NQR_line_MHz": 0.153}, "H8": {"Vzz_1e21_V_per_m2": 3.26, "asymmetry": 0.12, "isotope": "2H", "quadrupole_coupling_size_MHz": 0.225, "highest_NQR_line_MHz": 0.176}, "H9": {"Vzz_1e21_V_per_m2": 2.84, "asymmetry": 0.05, "isotope": "2H", "quadrupole_coupling_size_MHz": 0.197, "highest_NQR_line_MHz": 0.15}, "H10": {"Vzz_1e21_V_per_m2": 2.9, "asymmetry": 0.06, "isotope": "2H", "quadrupole_coupling_size_MHz": 0.2, "highest_NQR_line_MHz": 0.153}, "H11": {"Vzz_1e21_V_per_m2": 2.86, "asymmetry": 0.07, "isotope": "2H", "quadrupole_coupling_size_MHz": 0.198, "highest_NQR_line_MHz": 0.152}, "C1": {"Vzz_1e21_V_per_m2": 3.71, "asymmetry": 0.85}, "C2": {"Vzz_1e21_V_per_m2": 3.84, "asymmetry": 0.44}, "C3": {"Vzz_1e21_V_per_m2": 2.5, "asymmetry": 0.16}, "C4": {"Vzz_1e21_V_per_m2": 2.26, "asymmetry": 0.52}, "C5": {"Vzz_1e21_V_per_m2": -4.64, "asymmetry": 0.71}, "C6": {"Vzz_1e21_V_per_m2": 1.96, "asymmetry": 0.79}, "C7": {"Vzz_1e21_V_per_m2": 2.51, "asymmetry": 0.17}, "C8": {"Vzz_1e21_V_per_m2": -3.53, "asymmetry": 0.3}, "C9": {"Vzz_1e21_V_per_m2": 3.91, "asymmetry": 0.36}, "C10": {"Vzz_1e21_V_per_m2": 3.83, "asymmetry": 0.34}, "C11": {"Vzz_1e21_V_per_m2": 3.23, "asymmetry": 0.12}, "C12": {"Vzz_1e21_V_per_m2": 3.09, "asymmetry": 0.12}, "C13": {"Vzz_1e21_V_per_m2": -3.44, "asymmetry": 0.35}, "C14": {"Vzz_1e21_V_per_m2": 2.53, "asymmetry": 0.2}, "C15": {"Vzz_1e21_V_per_m2": 2.76, "asymmetry": 0.12}, "C16": {"Vzz_1e21_V_per_m2": 2.28, "asymmetry": 0.48}, "C17": {"Vzz_1e21_V_per_m2": 2.65, "asymmetry": 0.3}, "O1": {"Vzz_1e21_V_per_m2": 12.7, "asymmetry": 0.28, "isotope": "17O", "quadrupole_coupling_size_MHz": 7.83, "highest_NQR_line_MHz": 2.32}, "O2": {"Vzz_1e21_V_per_m2": -14.6, "asymmetry": 0.27, "isotope": "17O", "quadrupole_coupling_size_MHz": 9.04, "highest_NQR_line_MHz": 2.67}, "O3": {"Vzz_1e21_V_per_m2": -10.6, "asymmetry": 0.92, "isotope": "17O", "quadrupole_coupling_size_MHz": 6.55, "highest_NQR_line_MHz": 1.75}, "O4": {"Vzz_1e21_V_per_m2": -11.0, "asymmetry": 0.65, "isotope": "17O", "quadrupole_coupling_size_MHz": 6.8, "highest_NQR_line_MHz": 1.91}, "O5": {"Vzz_1e21_V_per_m2": -11.4, "asymmetry": 0.71, "isotope": "17O", "quadrupole_coupling_size_MHz": 7.09, "highest_NQR_line_MHz": 1.97}, "O6": {"Vzz_1e21_V_per_m2": 17.1, "asymmetry": 0.67, "isotope": "17O", "quadrupole_coupling_size_MHz": 10.6, "highest_NQR_line_MHz": 2.96}, "O7": {"Vzz_1e21_V_per_m2": -13.6, "asymmetry": 0.55, "isotope": "17O", "quadrupole_coupling_size_MHz": 8.43, "highest_NQR_line_MHz": 2.4}, "O8": {"Vzz_1e21_V_per_m2": -12.6, "asymmetry": 0.79, "isotope": "17O", "quadrupole_coupling_size_MHz": 7.81, "highest_NQR_line_MHz": 2.14}, "O9": {"Vzz_1e21_V_per_m2": -13.4, "asymmetry": 0.51, "isotope": "17O", "quadrupole_coupling_size_MHz": 8.32, "highest_NQR_line_MHz": 2.39}, "O10": {"Vzz_1e21_V_per_m2": -11.0, "asymmetry": 0.7, "isotope": "17O", "quadrupole_coupling_size_MHz": 6.81, "highest_NQR_line_MHz": 1.89}, "O11": {"Vzz_1e21_V_per_m2": 17.5, "asymmetry": 0.75, "isotope": "17O", "quadrupole_coupling_size_MHz": 10.8, "highest_NQR_line_MHz": 2.98}}}, "ground_state": {"method": "r²SCAN+rVV10", "program": "dft", "energy_above_hull_meV_per_atom": 184, "magnetic_order": "none"}, "notes_on_the_results": {"notes": ["Where the asymmetry is near 1, Vzz's sign and axis say little."]}, "run_times": {"this_property": ["r²SCAN+rVV10 single point with electric field gradients (80 atoms, 75 k-points): 50 s on 16 vCPUs (AMD EPYC)."]}}